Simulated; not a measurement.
{"formula": "GaAmO3", "space_group": "P6_3/mmc", "property": "magnetic ground state among collinear orders", "method": {"name": "r²SCAN", "program": "dft", "known_error": "On compounds of Ce, Yb and the actinides in our tests, it told rightly whether a magnet has a net moment or is an antiferromagnet in 29 of 41, and gave moments to 30 of 43 that have no magnetic order."}, "notes": ["The moments are spins alone, and a site's is that within a sphere whose radius is about 0.4 of its atom's shortest bond.", "The values with spin–orbit coupling rest on a further run, with no atom moved and the spins started along c. All the others leave it out.", "Nearly all the compounds of Am from which the hull is built are copies of like elements' compounds, so a missing competing phase is likelier than usual.", "A partly filled 5f shell has several states in r²SCAN, and a calculation can end in one that is up to 0.1 eV per atom above the lowest, with another gap and another ranking of the magnetic orders. In our tests against measurement, r²SCAN bound trivalent americium too weakly, by about 0.8 eV for each Am atom, and tetravalent by 0.4. So it can make americium divalent where it really isn't.", "The moments on americium are the spins alone, without the orbital moment. In trivalent americium, the usual kind, the orbital moment cancels the spin, so americium may really have no moment.", "r²SCAN puts the filled 5f levels of americium too high and the empty ones too low, so the real gap may be much wider than r²SCAN's, as it was by 1.5 to 2 eV in our tests of three dioxides.", "The ground state's two gaps alone don't show whether spin–orbit coupling has inverted the bands.", "With spin–orbit coupling a gap in r²SCAN is usually too narrow, unless the bands are inverted, so it needn't be nearer the real one than the gap without.", "The nearest spins form triangles, whose three spins can't all be opposed. So a non-collinear order, which this search leaves out, may be lower."], "caution": "Some of these results are doubtful; see the notes after them.", "structure": {"cell": {"a": 3.681, "c": 11.344}, "sites": [["Ga", "2c", "1/3", "2/3", 0.25], ["Am", "2a", 0, 0, 0], ["O", "2b", 0, 0, 0.25], ["O", "4f", "1/3", "2/3", 0.0875]], "relaxed_in": "r²SCAN", "starting_structure": "a guess, made by putting other elements into another crystal's structure, with its cell estimated from like compounds, by learned potentials and a fit to DFT's volumes"}, "values": {"magnetic_order": "antiferromagnetic", "kind_of_order_is_decided_in_this_method": true, "net_moment_μB_per_formula_unit": 0.0, "site_moments_μB": {"Am": [5.4, -5.4]}, "with_spin_orbit": {"sizes_of_spin_moments_μB": {"Am": 5.21}}, "without_it_on_the_same_k_points": {"sizes_of_spin_moments_μB": {"Am": 5.4}}, "list_of_orders": [{"order": "the ground state's order (spins opposed in 2/3 of the Am–Am pairs at 3.68 Å, none at 5.67 Å and 2/3 at 6.38 Å)", "energy_meV_per_magnetic_atom": -9.6}, {"order": "spins opposed in 2/3 of the Am–Am pairs at 3.68 Å, half at 5.67 Å and 2/3 at 6.38 Å", "energy_meV_per_magnetic_atom": -9.5}, {"order": "spins opposed in 2/3 of the Am–Am pairs at 3.68 Å, all at 5.67 Å and 2/3 at 6.38 Å", "energy_meV_per_magnetic_atom": -9.2}, {"order": "spins opposed in 2/3 of the Am–Am pairs at 3.68 Å, all at 5.67 Å and 1/3 at 6.38 Å", "energy_meV_per_magnetic_atom": -9.2}, {"order": "parallel spins", "energy_meV_per_magnetic_atom": 0}]}, "ground_state": {"method": "r²SCAN", "program": "dft", "energy_above_hull_meV_per_atom": 91}, "notes_on_the_results": {"notes": ["By their coarse meshes of k-points, the list's energies can be several meV off.", "Another structure of this formula, one built by analogy with a form of NdGaO₃, in space group Pnma, lies 57 meV per atom below the crystal.", "Spins are opposed in 2/3 of the Am–Am pairs at 3.68 Å. The spins form alternating (100) layers, 3.2 Å apart. The pairs that O bridges at over 140° are Am–O–Am at 5.67 Å (180°), all parallel.", "This is the lowest state found from seven collinear starts. The list's distances and energies, per Am, are from rougher runs with fewer k-points, on the structure relaxed from parallel spins. With the full k-points, and relaxed only where that promised a gain, this state lies 9.5 meV per Am below parallel spins. Relaxing this order promised next to no gain, so its structure is the one to which the parallel start relaxed. The list leaves out further states, from +0.5 up. In the list, the state at 0 is a metal."]}}